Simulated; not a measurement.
{"formula": "Fe3Cr2Si3O12", "space_group": "Cc", "property": "a calculation that gave no result", "of": {"calculation": "magnetocrystalline anisotropy", "settings": {"functional": "r2SCAN", "self-consistent": false}}, "method": {"name": "magnetocrystalline anisotropy, for the crystal as relaxed in r²SCAN+U (U = 2.5 eV on Fe and 1 eV on Cr)", "program": "dft"}, "notes": ["The remaining notes are on the crystal's structure and ground state.", "In our tests on oxides, the gap in r²SCAN with a U missed measured ones by 0.5 eV on average, and was about as often too wide as too narrow.", "r²SCAN+U can choose the wrong magnetic order, or give one to a crystal that really has none.", "With a U, an order of the d orbitals can distort a crystal far more than it really does."], "caution": "The crystal's structure or ground state is in some doubt; see the notes after the results.", "structure": {"cell": {"a": 11.693, "b": 16.554, "c": 10.102, "beta": 125.17}, "sites": [["Fe", "4a", 0, 0.063, 0], ["Fe", "4a", 0.1218, 0.4369, 0.248], ["Fe", "4a", 0.249, 0.1863, 0.0014], ["Fe", "4a", 0.3098, 0.1266, 0.3713], ["Fe", "4a", 0.3114, 0.3739, 0.8751], ["Fe", "4a", 0.3697, 0.1871, 0.7485], ["Cr", "4a", 0.0602, 0.2505, 0.1235], ["Cr", "4a", 0.0608, 0.25, 0.6242], ["Cr", "4a", 0.3117, 0.0005, 0.6241], ["Cr", "4a", 0.3116, 0.4997, 0.6244], ["Si", "4a", 0.0004, 0.4369, 0.4997], ["Si", "4a", 0.0611, 0.3762, 0.8747], ["Si", "4a", 0.062, 0.1242, 0.3754], ["Si", "4a", 0.1227, 0.0633, 0.7479], ["Si", "4a", 0.2504, 0.3124, 0.4995], ["Si", "4a", 0.3719, 0.3131, 0.2473], ["O", "4a", 0.015, 0.1884, 0.9319], ["O", "4a", 0.0439, 0.3545, 0.0204], ["O", "4a", 0.0807, 0.1467, 0.2309], ["O", "4a", 0.1061, 0.3116, 0.316], ["O", "4a", 0.1302, 0.3036, 0.8324], ["O", "4a", 0.166, 0.0614, 0.9335], ["O", "4a", 0.1658, 0.4531, 0.6426], ["O", "4a", 0.1691, 0.4504, 0.9139], ["O", "4a", 0.1743, 0.155, 0.7455], ["O", "4a", 0.1958, 0.0079, 0.2079], ["O", "4a", 0.2252, 0.1049, 0.5223], ["O", "4a", 0.2263, 0.2919, 0.6404], ["O", "4a", 0.2592, 0.2416, 0.2075], ["O", "4a", 0.3088, 0.4034, 0.5072], ["O", "4a", 0.3148, 0.4042, 0.2419], ["O", "4a", 0.3604, 0.2404, 0.5338], ["O", "4a", 0.3962, 0.2935, 0.1064], ["O", "4a", 0.3975, 0.1036, 0.2294], ["O", "4a", 0.4263, 0.0081, 0.5383], ["O", "4a", 0.448, 0.1546, 0.002], ["O", "4a", 0.4548, 0.4505, 0.8352], ["O", "4a", 0.4573, 0.4537, 0.1062], ["O", "4a", 0.4594, 0.0608, 0.8151], ["O", "4a", 0.491, 0.3037, 0.9163]], "relaxed_in": "r²SCAN+U (U = 2.5 eV on Fe and 1 eV on Cr)", "starting_structure": "a calculated one from the Materials Project"}, "ground_state": {"method": "r²SCAN+U", "program": "dft", "energy_above_hull_meV_per_atom": 34, "magnetic_order": "ferromagnetic", "kind_of_order_is_decided_in_this_method": false}, "notes_on_the_results": {"notes": ["No orbital moments are given, since the spins' response to spin–orbit coupling comes out unstable. By its cubic symmetry the crystal has no anisotropy of second order. An unstable response may be the method's fault, or the calculated collinear order may be no minimum.", "The remaining notes are on the crystal's structure and ground state.", "The crystal's structure is within 0.1 Å of space group Ia-3d.", "The crystal's relaxation began in space group Ia-3d with 80 atoms in the primitive cell, and didn't keep that symmetry.", "The magnetic order is undecided, since the lowest states are too close to rank with confidence."]}, "run_times": {"this_calculation": ["r²SCAN single point with force-theorem magnetic anisotropy, stopped by an error, 3 runs (80 atoms, 16 k-points, spin-polarised): 6.3 to 27 min each on 16 vCPUs (AMD EPYC), summing to 40 min."]}}